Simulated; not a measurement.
{"formula": "CaZrNi10", "space_group": "Pmmm", "property": "magnetic ground state among collinear orders", "method": {"name": "r²SCAN", "program": "dft", "known_error": "On metals of V to Ni other than oxides and halides in our tests, it told rightly whether a magnet has a net moment or is an antiferromagnet in 82 of 96, made strong magnets' net moments 14% too large on average, and gave moments to 13 of 22 that have no magnetic order. Its competing phases and elements may have used any of our builds. Put on one zero, their energies agreed within 0.13 meV per atom in nine of ten, but about one magnetic run in fifty ended in another state."}, "notes": ["The moments are spins alone, and a site's is that within a sphere whose radius is about 0.4 of its atom's shortest bond.", "A label such as Ni1 counts that element's sites, in the structure's order.", "Moments that are too large can reverse the polarisation's sign, as they do in iron.", "In our tests r²SCAN made most magnetic metals' net moments too large, a few by over half. A weak moment can be several times too large, and even a large one may not be real."], "caution": "Some of these results are doubtful; see the notes after them.", "structure": {"cell": {"a": 3.905, "b": 4.788, "c": 8.294}, "sites": [["Ca", "1a", 0, 0, 0], ["Zr", "1g", 0, 0.5, 0.5], ["Ni", "1d", 0.5, 0, 0.5], ["Ni", "1f", 0.5, 0.5, 0], ["Ni", "2q", 0, 0, 0.3403], ["Ni", "2r", 0, 0.5, 0.1763], ["Ni", "4v", 0.5, 0.2553, 0.2584]], "relaxed_in": "r²SCAN", "starting_structure": "a calculated one from the Alexandria database"}, "values": {"magnetic_order": "ferromagnetic", "kind_of_order_is_decided_in_this_method": true, "net_moment_μB_per_formula_unit": 3.87, "magnetisation_T": 0.29, "site_moments_μB": {"Ca": -0.04, "Zr": -0.13, "Ni1": 0.5, "Ni2": 0.55, "Ni3": 0.37, "Ni4": 0.43, "Ni5": 0.51}, "spin_polarisation_at_fermi_level_percent": -48, "list_of_orders": [{"order": "parallel spins", "energy_meV_per_magnetic_atom": 0}, {"order": "spins opposed in all of the Ni1–Ni1 pairs at 3.91 Å and none of the Ni1–Ni2 pairs at 4.79 Å (0.2 μB on only 3/5 of the Ni)", "energy_meV_per_magnetic_atom": 27}, {"order": "spins opposed in all of the Ni1–Ni1 pairs at 3.91 Å and none of the Ni1–Ni2 pairs at 4.79 Å (0.3 μB on only 3/5 of the Ni)", "energy_meV_per_magnetic_atom": 27}]}, "ground_state": {"method": "r²SCAN", "program": "dft", "energy_above_hull_meV_per_atom": 15}, "notes_on_the_results": {"notes": ["By their coarse meshes of k-points, the list's energies can be several meV off.", "The polarisation is averaged over about 0.1 eV, and is negative since it favours the minority spin.", "This is the lowest state found from 34 collinear starts. The list's distances and energies, per Ni, are from rougher runs with fewer k-points, on the structure relaxed from parallel spins. With the two compared states relaxed and with the full k-points, the best other state lies 27 meV per Ni higher. The list leaves out further states, from +28 up."]}}